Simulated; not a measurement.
{"formula": "Mn3Ni3Sn2", "space_group": "R3m", "property": "plasma frequency and Fermi velocity", "method": {"name": "r²SCAN", "program": "The DFT code and BoltzTraP2 26.3.1", "known_error": "In our tests on 28 metals, its plasma frequencies missed the measured ones by 13% in the median and were mostly too high, most of all in the magnets Fe and FeSn, at 1.7 and 2.6 times the measured."}, "notes": ["BoltzTraP2 interpolated the bands from 765 irreducible k-points. The sums over the Fermi surface are at 300 K, without spin–orbit coupling. The plasma frequency is Drude's, unscreened. All electrons are taken to have one mean free path λ, which isn't calculated. Correlations that make electrons heavier are left out.", "These are the figures of the magnetic order that is given, and can change much with that order.", "The remaining notes are on the crystal's structure and ground state.", "r²SCAN can give a metal moments that are too large, or that the real one lacks, and can choose the wrong order.", "r²SCAN's large moments on Mn made several metals' volumes over 5% too large in our tests."], "structure": {"cell": {"a": 4.32, "c": 21.105}, "sites": [["Mn", "3a", 0, 0, 0], ["Mn", "3a", 0, 0, 0.1299], ["Mn", "3a", 0, 0, 0.5059], ["Ni", "3a", 0, 0, 0.383], ["Ni", "3a", 0, 0, 0.624], ["Ni", "3a", 0, 0, 0.8745], ["Sn", "3a", 0, 0, 0.2579], ["Sn", "3a", 0, 0, 0.7474]], "relaxed_in": "r²SCAN", "starting_structure": "a calculated one from the Alexandria database"}, "values": {"plasma_frequency_eV": 3.29, "rms_fermi_velocity_1e5_m_per_s": 3.53, "resistivity_times_mean_free_path_1e-16_ohm_m2": 18.0, "lowest_plasma_frequency_eV": 2.63, "highest_plasma_frequency_eV": 3.58, "resistivity_times_mean_free_path_along_best_axis_1e-16_ohm_m2": 15.1, "resistivity_times_mean_free_path_along_worst_axis_1e-16_ohm_m2": 29.2}, "ground_state": {"method": "r²SCAN", "program": "dft", "energy_above_hull_meV_per_atom": 45, "magnetic_order": "antiferromagnetic"}, "notes_on_the_results": {"notes": ["The plasma frequency is 3.58 eV in the ab plane and 2.63 along c, with a root mean square of 3.29. On their own k-mesh, these sums have 0.47 states per eV and atom at the Fermi level.", "The resistivity times λ is 15.1 × 10⁻¹⁶ Ω m² in the ab plane and 29.2 along c, with a harmonic mean of 18.0."]}, "run_times": {"this_property": ["r²SCAN single point with band energies, 8 runs (16 atoms, 432 k-points, spin-polarised): from 38 s (bands at 49 k-points) to 2.0 min (bands at 382 k-points) on 16 vCPUs (AMD EPYC), summing to 12 min.", "BoltzTraP2, band interpolation and Boltzmann transport, 4 runs (16 atoms, 20 bands): from 4 s (49 irreducible k-points) to 10 s (765 irreducible k-points) on 4 vCPUs (AMD EPYC), summing to 24 s.", "Together these used 3.2 vCPU-hours."]}}